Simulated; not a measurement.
{"pair": "F–Xe", "atomic_numbers": [9, 54], "series": ["Short-range repulsion between F and another atom", "Short-range repulsion between Xe and another atom"], "about": "The energy of two neutral atoms as they're pushed together, over that of the separate atoms in the same method. It sets how an ion scatters and slows in plasma etching, sputtering and implantation. Each value is that of the lowest electronic state found with the nuclei at rest. A real collision can be too fast to stay in that state, and can eject electrons, and in a solid the neighbours change the last few eV.", "method": "All-electron calculations in PySCF, spin-unrestricted, with scalar relativity (spin-free X2C), Gaussian nuclei, density fitting and no spin–orbit coupling. The basis is Dyall's uncontracted all-electron triple-zeta one, to which we added even-tempered diffuse functions, and d and f functions in its gaps. It has no counterpoise correction. Of the functionals, r²SCAN is the main one, and only ωB97M-V has a term for dispersion.", "search": "At each distance r²SCAN searched the spins and the numbers of filled σ, π, δ and φ orbitals, in the like double-zeta basis, with real orbitals and the symmetry C2v. It moved one electron at a time, tried the neighbouring distances' configurations and orbitals, and tried opposite spins on the two atoms. The other methods ranked up to twelve of its configurations within 2 eV of its lowest, in that basis. Its own lowest few and each of theirs were then run in the triple-zeta basis, where each method gives its lowest. They all start from r²SCAN's orbitals, so they can miss a state that it puts higher or lacks, as where Hartree–Fock would part the two spins further, or slide into another of the same symmetry. No solution's stability was tested, so one may be a saddle point, and too high. For each free atom, up to eight within 2 eV were run in every method. A d-block atom was also run from every high-spin filling of its s and d orbitals, and of their hybrids. Under about 100 eV, Hartree–Fock then made a like search of its own for the pair, and gives the lower of its two results. MP2 and CCSD(T) weren't run on that search's states.", "correlated_methods": "CCSD(T) is unrestricted MP2 in the triple-zeta basis, plus the difference between CCSD(T) and MP2 in the double-zeta one, without its highest empty orbitals. For the pair it's the lowest over the configurations that are lowest in r²SCAN, ωB97M-V or MP2. A run with an amplitude over 0.6 has broken down, and isn't counted, for the pair or for an atom. CCSD(T) also needs the same Hartree–Fock determinant in both bases. So under 100 eV it isn't given where a jump in the difference between their MP2 correlation energies suggests otherwise, as at about 0.2% of points. MP2 and CCSD(T) correlate the outer 33 of the 63 electrons, and are given only at distances where a gap still lies between those and the rest. In MP2 tests of four heavy pairs that freeze shallow shells, that raised the repulsion by up to 4% at 20 to 110 eV, and by up to 16% at a few eV.", "formulas": "ZBL, Kr–C and Molière aren't calculations of this pair. They're the general screened Coulomb formulas that simulators of sputtering and implantation use, with the last two on Firsov's screening length, as in SDTrimSP's manual (Mutzke et al., report IPP 2019-02).", "numerical_checks": "A sample of 89 pairs was searched again, about twice as widely. Atoms with open d shells are the hardest to search, and there is one such atom in 39 of those pairs, and two in 14. Of the sample's 1845 distances, the second search was over 0.05 eV lower at 5 (at worst by 0.08 eV, for Mg–La at 2.2 Å, or 4% of its energy of 2.11 eV), and the first at 4 (at worst by 0.12 eV, for Br–Zr at 2 Å, or 7.1% of its energy of -1.67 eV). At 24 test geometries of 12 pairs, a much finer grid, exact integrals on the same density, and dropping fewer nearly dependent functions each moved r²SCAN's repulsion by at most 0.004 eV, and at most 0.7%.", "lab_check": "This sort of pair hasn't been checked against measurements, which we have only for pairs of noble gases. Pairs of noble gases missed our check against 26 curves of 14 pairs, which were fitted to the scattering of fast beams between 1954 and 1974, and mostly come from one review (Leonas, Sov. Phys. Usp. 15, 266 (1973)). At the middles of those curves, from 0.4 to 78 eV, r²SCAN's closest approach is off by a mean 5.4% (the mark was 5%, the signed mean is +3.7% and the worst 13%), CCSD(T)'s by 5.4% and the ZBL formula's by 9.7%. In its changes between pairs, of a mean 0.61 Å, r²SCAN is off by 21% (the mark was a third), with the right sign in 219 of the 222 over 0.1 Å.", "free_atoms_in_r²SCAN": {"F": {"spin": 1, "highest_filled_level_eV": -10.77}, "Xe": {"spin": 0, "highest_filled_level_eV": -8.59}}, "energies_eV": [{"distance_Å": 0.2, "r²SCAN": 8769.2, "LDA": 8753.4, "PBE0": 8766.8, "ωB97M-V": 8770.5, "Hartree–Fock": 8781.8, "MP2": 8775.5, "CCSD(T)": 8776.4, "ZBL": 8850.8, "Kr–C": 8603.0, "Molière": 8356.3}, {"distance_Å": 0.25, "r²SCAN": 5402.1, "LDA": 5388.6, "PBE0": 5400.5, "ωB97M-V": 5403.4, "Hartree–Fock": 5413.3, "MP2": 5406.6, "CCSD(T)": 5407.7, "ZBL": 5476.8, "Kr–C": 5356.9, "Molière": 5316.9}, {"distance_Å": 0.3, "r²SCAN": 3576.0, "LDA": 3563.8, "PBE0": 3574.6, "ωB97M-V": 3577.1, "Hartree–Fock": 3586.1, "MP2": 3579.5, "CCSD(T)": 3580.4, "ZBL": 3585.7, "Kr–C": 3529.8, "Molière": 3612.9}, {"distance_Å": 0.35, "r²SCAN": 2495.4, "LDA": 2484.4, "PBE0": 2494.4, "ωB97M-V": 2497.0, "Hartree–Fock": 2506.0, "MP2": 2499.3, "CCSD(T)": 2499.8, "ZBL": 2447.8, "Kr–C": 2420.9, "Molière": 2569.9}, {"distance_Å": 0.4, "r²SCAN": 1785.9, "LDA": 1776.3, "PBE0": 1784.7, "ωB97M-V": 1787.1, "Hartree–Fock": 1793.9, "MP2": 1788.8, "CCSD(T)": 1789.4, "ZBL": 1726.5, "Kr–C": 1711.7, "Molière": 1888.6}, {"distance_Å": 0.45, "r²SCAN": 1292.3, "LDA": 1284.0, "PBE0": 1291.3, "ωB97M-V": 1293.4, "Hartree–Fock": 1299.5, "MP2": 1294.8, "CCSD(T)": 1295.4, "ZBL": 1250.3, "Kr–C": 1240.0, "Molière": 1421.3}, {"distance_Å": 0.5, "r²SCAN": 950.8, "LDA": 943.5, "PBE0": 949.9, "ωB97M-V": 951.7, "Hartree–Fock": 957.3, "MP2": 953.1, "CCSD(T)": 953.5, "ZBL": 925.3, "Kr–C": 916.5, "Molière": 1088.6}, {"distance_Å": 0.6, "r²SCAN": 546.2, "LDA": 540.4, "PBE0": 545.5, "ωB97M-V": 547.0, "Hartree–Fock": 551.6, "MP2": 548.0, "CCSD(T)": 548.3, "ZBL": 533.4, "Kr–C": 525.7, "Molière": 662.8}, {"distance_Å": 0.7, "r²SCAN": 335.7, "LDA": 330.8, "PBE0": 335.1, "ωB97M-V": 336.4, "Hartree–Fock": 340.5, "MP2": 336.8, "CCSD(T)": 337.3, "ZBL": 323.9, "Kr–C": 317.3, "Molière": 417.5}, {"distance_Å": 0.8, "r²SCAN": 211.6, "LDA": 207.5, "PBE0": 211.3, "ωB97M-V": 212.4, "Hartree–Fock": 216.3, "MP2": 212.3, "CCSD(T)": 213.0, "ZBL": 204.4, "Kr–C": 199.0, "Molière": 269.1}, {"distance_Å": 0.9, "r²SCAN": 131.0, "LDA": 127.8, "PBE0": 130.8, "ωB97M-V": 131.6, "Hartree–Fock": 134.7, "MP2": 131.4, "CCSD(T)": 131.9, "ZBL": 132.9, "Kr–C": 128.6, "Molière": 176.4}, {"distance_Å": 1.0, "r²SCAN": 79.85, "LDA": 77.27, "PBE0": 79.68, "ωB97M-V": 80.3, "Hartree–Fock": 82.52, "MP2": 80.06, "CCSD(T)": 80.38, "ZBL": 88.51, "Kr–C": 85.05, "Molière": 117.1}, {"distance_Å": 1.1, "r²SCAN": 48.44, "LDA": 46.32, "PBE0": 48.31, "ωB97M-V": 48.78, "Hartree–Fock": 50.57, "MP2": 48.54, "CCSD(T)": 48.77, "ZBL": 60.15, "Kr–C": 57.24, "Molière": 78.53}, {"distance_Å": 1.2, "r²SCAN": 29.42, "LDA": 27.6, "PBE0": 29.32, "ωB97M-V": 29.68, "Hartree–Fock": 31.28, "MP2": 29.46, "CCSD(T)": 29.65, "ZBL": 41.61, "Kr–C": 39.06, "Molière": 53.11}, {"distance_Å": 1.3, "r²SCAN": 17.91, "LDA": 16.29, "PBE0": 17.84, "ωB97M-V": 18.11, "Hartree–Fock": 19.65, "MP2": 17.93, "CCSD(T)": 18.1, "ZBL": 29.25, "Kr–C": 26.95, "Molière": 36.17}, {"distance_Å": 1.4, "r²SCAN": 10.89, "LDA": 9.427, "PBE0": 10.86, "ωB97M-V": 11.06, "Hartree–Fock": 12.62, "MP2": 10.92, "CCSD(T)": 11.08, "ZBL": 20.86, "Kr–C": 18.76, "Molière": 24.78}, {"distance_Å": 1.5, "r²SCAN": 6.563, "LDA": 5.206, "PBE0": 6.559, "ωB97M-V": 6.713, "Hartree–Fock": 8.318, "MP2": 6.597, "CCSD(T)": 6.76, "ZBL": 15.07, "Kr–C": 13.15, "Molière": 17.06}, {"distance_Å": 1.6, "r²SCAN": 3.845, "LDA": 2.569, "PBE0": 3.869, "ωB97M-V": 3.99, "Hartree–Fock": 5.651, "MP2": 3.883, "CCSD(T)": 4.056, "ZBL": 11.03, "Kr–C": 9.269, "Molière": 11.8}, {"distance_Å": 1.8, "r²SCAN": 1.009, "LDA": -0.141, "PBE0": 1.086, "ωB97M-V": 1.168, "Hartree–Fock": 2.905, "MP2": 1.082, "CCSD(T)": 1.263, "ZBL": 6.103, "Kr–C": 4.672, "Molière": 5.71}, {"distance_Å": 2.0, "r²SCAN": -0.113, "LDA": -1.142, "PBE0": 0.007, "ωB97M-V": 0.075, "Hartree–Fock": 1.752, "MP2": 0.147, "CCSD(T)": 0.216, "ZBL": 3.51, "Kr–C": 2.389, "Molière": 2.798}, {"distance_Å": 2.2, "r²SCAN": -0.479, "LDA": -1.38, "PBE0": -0.333, "ωB97M-V": -0.262, "Hartree–Fock": 1.08, "MP2": 0.102, "CCSD(T)": -0.071, "ZBL": 2.084, "Kr–C": 1.235, "Molière": 1.384}], "closest_approach": {"about": "The turning point of a head-on collision with that energy in the centre-of-mass frame, by interpolating each method's energies.", "values": [{"energy_eV": 1, "distance_Å": {"r²SCAN": 1.801, "LDA": 1.692, "PBE0": 1.811, "ωB97M-V": 1.82, "MP2": 1.81, "CCSD(T)": 1.833, "ZBL": 2.5, "Kr–C": 2.265, "Molière": 2.293}, "formulas'_errors_in_%_of_r²SCAN's_distance": {"ZBL": 38.8, "Kr–C": 25.7, "Molière": 27.3}, "of_the_methods_but_Hartree–Fock": {"spread_in_%_of_r²SCAN's_distance": 7.9, "against_ZBL": "all stop the atoms closer together"}}, {"energy_eV": 3, "distance_Å": {"r²SCAN": 1.643, "LDA": 1.58, "PBE0": 1.645, "ωB97M-V": 1.651, "Hartree–Fock": 1.789, "MP2": 1.644, "CCSD(T)": 1.655, "ZBL": 2.059, "Kr–C": 1.932, "Molière": 1.98}, "formulas'_errors_in_%_of_r²SCAN's_distance": {"ZBL": 25.3, "Kr–C": 17.6, "Molière": 20.5}, "of_the_methods_but_Hartree–Fock": {"spread_in_%_of_r²SCAN's_distance": 4.6, "against_ZBL": "all stop the atoms closer together"}}, {"energy_eV": 10, "distance_Å": {"r²SCAN": 1.417, "LDA": 1.389, "PBE0": 1.416, "ωB97M-V": 1.42, "Hartree–Fock": 1.455, "MP2": 1.418, "CCSD(T)": 1.421, "ZBL": 1.632, "Kr–C": 1.578, "Molière": 1.645}, "formulas'_errors_in_%_of_r²SCAN's_distance": {"ZBL": 15.2, "Kr–C": 11.4, "Molière": 16.1}, "of_the_methods_but_Hartree–Fock": {"spread_in_%_of_r²SCAN's_distance": 2.2, "against_ZBL": "all stop the atoms closer together"}}, {"energy_eV": 30, "distance_Å": {"r²SCAN": 1.196, "LDA": 1.184, "PBE0": 1.195, "ωB97M-V": 1.198, "Hartree–Fock": 1.209, "MP2": 1.196, "CCSD(T)": 1.198, "ZBL": 1.293, "Kr–C": 1.271, "Molière": 1.349}, "formulas'_errors_in_%_of_r²SCAN's_distance": {"ZBL": 8.1, "Kr–C": 6.3, "Molière": 12.8}, "of_the_methods_but_Hartree–Fock": {"spread_in_%_of_r²SCAN's_distance": 1.2, "against_ZBL": "all stop the atoms closer together"}}, {"energy_eV": 100, "distance_Å": {"r²SCAN": 0.955, "LDA": 0.949, "PBE0": 0.954, "ωB97M-V": 0.956, "Hartree–Fock": 0.961, "MP2": 0.955, "CCSD(T)": 0.956, "ZBL": 0.969, "Kr–C": 0.96, "Molière": 1.039}, "formulas'_errors_in_%_of_r²SCAN's_distance": {"ZBL": 1.5, "Kr–C": 0.6, "Molière": 8.8}, "of_the_methods_but_Hartree–Fock": {"spread_in_%_of_r²SCAN's_distance": 0.7, "against_ZBL": "all stop the atoms closer together"}}, {"energy_eV": 300, "distance_Å": {"r²SCAN": 0.724, "LDA": 0.721, "PBE0": 0.724, "ωB97M-V": 0.725, "Hartree–Fock": 0.728, "MP2": 0.725, "CCSD(T)": 0.725, "ZBL": 0.716, "Kr–C": 0.712, "Molière": 0.775}, "formulas'_errors_in_%_of_r²SCAN's_distance": {"ZBL": -1.1, "Kr–C": -1.7, "Molière": 7.0}, "of_the_methods_but_Hartree–Fock": {"spread_in_%_of_r²SCAN's_distance": 0.6, "against_ZBL": "all stop the atoms farther apart"}}, {"energy_eV": 1000, "distance_Å": {"r²SCAN": 0.4916, "LDA": 0.4903, "PBE0": 0.4914, "ωB97M-V": 0.4917, "Hartree–Fock": 0.4927, "MP2": 0.4919, "CCSD(T)": 0.492, "ZBL": 0.4868, "Kr–C": 0.4853, "Molière": 0.516}, "formulas'_errors_in_%_of_r²SCAN's_distance": {"ZBL": -1.0, "Kr–C": -1.3, "Molière": 5.1}, "of_the_methods_but_Hartree–Fock": {"spread_in_%_of_r²SCAN's_distance": 0.3, "against_ZBL": "all stop the atoms farther apart"}}, {"energy_eV": 3000, "distance_Å": {"r²SCAN": 0.3238, "LDA": 0.3232, "PBE0": 0.3237, "ωB97M-V": 0.3238, "Hartree–Fock": 0.3243, "MP2": 0.3239, "CCSD(T)": 0.324, "ZBL": 0.3228, "Kr–C": 0.321, "Molière": 0.3266}, "formulas'_errors_in_%_of_r²SCAN's_distance": {"ZBL": -0.3, "Kr–C": -0.9, "Molière": 0.9}, "of_the_methods_but_Hartree–Fock": {"spread_in_%_of_r²SCAN's_distance": 0.2, "against_ZBL": "all stop the atoms farther apart"}}]}, "momentum_transfer_cross_section": {"about": "The classical scattering integral of 1 − cos θ over the impact area, at that energy in the centre-of-mass frame, by our own quadrature. A calculated curve counts only where it's positive, so the pair's attraction is left out. The nuclear stopping is the energy that the moving atom loses to one at rest, integrated over the impact area, and so is that area times half its loss in a head-on collision. It's for the elements' mean masses, and leaves out electronic stopping.", "values": [{"energy_eV": 100, "area_Å²": {"r²SCAN": 3.31, "LDA": 3.27, "PBE0": 3.3, "ωB97M-V": 3.31, "MP2": 3.31, "CCSD(T)": 3.31, "ZBL": 3.53, "Kr–C": 3.46, "Molière": 4.01}, "formulas'_errors_in_%_of_r²SCAN's_area": {"ZBL": 6.9, "Kr–C": 4.8, "Molière": 21.2}, "nuclear_stopping": {"F on Xe": {"energy_in_the_laboratory_eV": 114, "eV_Å²": {"r²SCAN": 83.6, "ZBL": 89.3}}, "Xe on F": {"energy_in_the_laboratory_eV": 791, "eV_Å²": {"r²SCAN": 578.0, "ZBL": 617.0}}}}, {"energy_eV": 300, "area_Å²": {"r²SCAN": 2.03, "LDA": 2.01, "PBE0": 2.03, "ωB97M-V": 2.04, "MP2": 2.04, "CCSD(T)": 2.04, "ZBL": 2.0, "Kr–C": 1.97, "Molière": 2.34}, "formulas'_errors_in_%_of_r²SCAN's_area": {"ZBL": -1.7, "Kr–C": -3.0, "Molière": 14.9}, "nuclear_stopping": {"F on Xe": {"energy_in_the_laboratory_eV": 343, "eV_Å²": {"r²SCAN": 154.0, "ZBL": 151.0}}, "Xe on F": {"energy_in_the_laboratory_eV": 2373, "eV_Å²": {"r²SCAN": 1070.0, "ZBL": 1050.0}}}}, {"energy_eV": 1000, "area_Å²": {"r²SCAN": 0.992, "LDA": 0.986, "PBE0": 0.991, "ωB97M-V": 0.992, "MP2": 0.993, "CCSD(T)": 0.994, "ZBL": 0.968, "Kr–C": 0.96, "Molière": 1.12}, "formulas'_errors_in_%_of_r²SCAN's_area": {"ZBL": -2.4, "Kr–C": -3.2, "Molière": 12.8}, "nuclear_stopping": {"F on Xe": {"energy_in_the_laboratory_eV": 1145, "eV_Å²": {"r²SCAN": 251.0, "ZBL": 245.0}}, "Xe on F": {"energy_in_the_laboratory_eV": 7911, "eV_Å²": {"r²SCAN": 1730.0, "ZBL": 1690.0}}}}, {"energy_eV": 3000, "area_Å²": {"r²SCAN": 0.46, "LDA": 0.458, "PBE0": 0.46, "ωB97M-V": 0.46, "MP2": 0.461, "CCSD(T)": 0.461, "ZBL": 0.449, "Kr–C": 0.446, "Molière": 0.485}, "formulas'_errors_in_%_of_r²SCAN's_area": {"ZBL": -2.3, "Kr–C": -2.9, "Molière": 5.5}, "nuclear_stopping": {"F on Xe": {"energy_in_the_laboratory_eV": 3434, "eV_Å²": {"r²SCAN": 349.0, "ZBL": 341.0}}, "Xe on F": {"energy_in_the_laboratory_eV": 23732, "eV_Å²": {"r²SCAN": 2410.0, "ZBL": 2360.0}}}}]}, "electronic_states": {"about": "In r²SCAN. The screening is the energy as a share of the bare nuclei's repulsion. The spin is the excess of electrons with one spin over those with the other, or 2S. Where S² is well over S(S + 1), the determinant mixes several spin states, and its spin needn't be the true ground state's. Other methods' spins are given where their lowest configuration's differs. A dipole is positive if the second atom's end is. The next configuration's energy is over the lowest's, and is given only where one that was run lies within 1 eV. It has to differ in its numbers of σ, π, δ or φ electrons, or of doubly filled orbitals.", "values": [{"distance_Å": 0.2, "screening": 0.251, "electrons": "25 σ, 28 π, 10 δ", "spin": 3, "S²": 3.75, "highest_filled_level_eV": -2.68, "dipole_D": 3.7, "starts_tried": 18}, {"distance_Å": 0.25, "screening": 0.193, "electrons": "25 σ, 28 π, 10 δ", "spin": 3, "S²": 3.75, "highest_filled_level_eV": -3.02, "dipole_D": 2.85, "starts_tried": 20}, {"distance_Å": 0.3, "screening": 0.153, "electrons": "26 σ, 28 π, 9 δ", "spin": 1, "S²": 0.75, "highest_filled_level_eV": -3.63, "dipole_D": 3.9, "next_configuration_eV": 0.57, "starts_tried": 14}, {"distance_Å": 0.35, "screening": 0.125, "electrons": "26 σ, 28 π, 9 δ", "spin": 1, "S²": 0.75, "highest_filled_level_eV": -1.25, "dipole_D": 2.27, "starts_tried": 9}, {"distance_Å": 0.4, "screening": 0.102, "electrons": "27 σ, 28 π, 8 δ", "spin": 1, "S²": 0.75, "highest_filled_level_eV": -2.2, "dipole_D": -1.16, "next_configuration_eV": 0.01, "starts_tried": 8}, {"distance_Å": 0.45, "screening": 0.0831, "electrons": "27 σ, 28 π, 8 δ", "spin": 1, "S²": 0.76, "highest_filled_level_eV": -2.31, "dipole_D": -0.25, "next_configuration_eV": 0.03, "starts_tried": 8}, {"distance_Å": 0.5, "screening": 0.0679, "electrons": "27 σ, 28 π, 8 δ", "spin": 1, "S²": 0.76, "highest_filled_level_eV": -2.55, "dipole_D": 0.95, "next_configuration_eV": 0.34, "starts_tried": 9}, {"distance_Å": 0.6, "screening": 0.0468, "electrons": "27 σ, 28 π, 8 δ", "spin": 1, "S²": 0.75, "highest_filled_level_eV": -3.28, "dipole_D": 1.87, "starts_tried": 9}, {"distance_Å": 0.7, "screening": 0.0336, "electrons": "27 σ, 28 π, 8 δ", "spin": 1, "S²": 0.75, "highest_filled_level_eV": -3.39, "dipole_D": 1.75, "starts_tried": 8}, {"distance_Å": 0.8, "screening": 0.0242, "electrons": "27 σ, 28 π, 8 δ", "spin": 1, "S²": 0.75, "highest_filled_level_eV": -3.22, "dipole_D": 1.47, "starts_tried": 8}, {"distance_Å": 0.9, "screening": 0.0169, "electrons": "27 σ, 28 π, 8 δ", "spin": 1, "S²": 0.76, "highest_filled_level_eV": -3.06, "dipole_D": 0.7, "starts_tried": 8}, {"distance_Å": 1.0, "screening": 0.0114, "electrons": "27 σ, 28 π, 8 δ", "spin": 1, "S²": 0.75, "highest_filled_level_eV": -3.02, "dipole_D": -0.19, "starts_tried": 6}, {"distance_Å": 1.1, "screening": 0.00761, "electrons": "27 σ, 28 π, 8 δ", "spin": 1, "S²": 0.75, "highest_filled_level_eV": -3.07, "dipole_D": -0.73, "starts_tried": 6}, {"distance_Å": 1.2, "screening": 0.00504, "electrons": "27 σ, 28 π, 8 δ", "spin": 1, "S²": 0.75, "highest_filled_level_eV": -3.16, "dipole_D": -0.93, "starts_tried": 5}, {"distance_Å": 1.3, "screening": 0.00333, "electrons": "27 σ, 28 π, 8 δ", "spin": 1, "S²": 0.75, "highest_filled_level_eV": -3.3, "dipole_D": -0.94, "starts_tried": 5}, {"distance_Å": 1.4, "screening": 0.00218, "electrons": "27 σ, 28 π, 8 δ", "spin": 1, "S²": 0.75, "highest_filled_level_eV": -3.52, "dipole_D": -0.75, "starts_tried": 5}, {"distance_Å": 1.5, "screening": 0.00141, "electrons": "27 σ, 28 π, 8 δ", "spin": 1, "S²": 0.75, "highest_filled_level_eV": -3.88, "dipole_D": -0.35, "starts_tried": 5}, {"distance_Å": 1.6, "screening": 0.000879, "electrons": "27 σ, 28 π, 8 δ", "spin": 1, "S²": 0.75, "highest_filled_level_eV": -4.35, "dipole_D": 0.19, "starts_tried": 5}, {"distance_Å": 1.8, "screening": 0.00026, "electrons": "27 σ, 28 π, 8 δ", "spin": 1, "S²": 0.75, "highest_filled_level_eV": -5.51, "dipole_D": 1.35, "starts_tried": 5}, {"distance_Å": 2.0, "screening": -3.23e-05, "electrons": "27 σ, 28 π, 8 δ", "spin": 1, "S²": 0.75, "highest_filled_level_eV": -6.69, "dipole_D": 2.18, "starts_tried": 6}, {"distance_Å": 2.2, "screening": -0.000151, "electrons": "27 σ, 28 π, 8 δ", "spin": 1, "S²": 0.75, "highest_filled_level_eV": -7.72, "dipole_D": 2.55, "starts_tried": 6}]}, "convergence_with_the_basis": [{"distance_Å": 0.35, "r²SCAN_eV": {"double_zeta": 2524.1, "triple_zeta": 2495.4, "quadruple_zeta": 2490.7}, "triple_over_quadruple_in_%": 0.2}, {"distance_Å": 0.7, "r²SCAN_eV": {"double_zeta": 341.9, "triple_zeta": 335.7, "quadruple_zeta": 334.9}, "triple_over_quadruple_in_%": 0.2}, {"distance_Å": 1.2, "r²SCAN_eV": {"double_zeta": 29.97, "triple_zeta": 29.42, "quadruple_zeta": 29.32}, "triple_over_quadruple_in_%": 0.3}, {"distance_Å": 1.6, "r²SCAN_eV": {"double_zeta": 4.02, "triple_zeta": 3.845, "quadruple_zeta": 3.796}, "triple_over_quadruple_in_%": 1.3}], "against_VASP": {"about": "How close VASP's PAW files can come. These are other runs than those above: r²SCAN without spin and with Fermi smearing of 0.3 eV, for the pair and its atoms, so that both codes treat spin and occupations alike. The values are free energies. VASP had its PBE-made files, a cubic box of 11 Å and the stated cutoff. Its error is against PySCF with all electrons, and includes those of its frozen cores, its overlapping spheres, its cutoff and its box, and that of PySCF's basis. The box's reached 3.5% in tests with Cs, at 3 eV. VASP's error is given as a percentage only where the all-electron repulsion is over 3 eV. A null is a run that didn't converge or finish, as VASP's may not where its spheres overlap far.", "values": [{"distance_Å": 0.8, "all_electrons_eV": 211.0, "VASP_eV": {"F and Xe at 400 eV": 279.9, "F_h_GW and Xe_sv_GW at 900 eV": 226.0}, "error_in_%": {"F and Xe at 400 eV": 32.6, "F_h_GW and Xe_sv_GW at 900 eV": 7.1}}, {"distance_Å": 0.9, "all_electrons_eV": 130.4, "VASP_eV": {"F and Xe at 400 eV": 179.6, "F_h_GW and Xe_sv_GW at 900 eV": 139.4}, "error_in_%": {"F and Xe at 400 eV": 37.7, "F_h_GW and Xe_sv_GW at 900 eV": 6.9}}, {"distance_Å": 1.0, "all_electrons_eV": 79.21, "VASP_eV": {"F and Xe at 400 eV": 112.0, "F_h_GW and Xe_sv_GW at 900 eV": 84.75}, "error_in_%": {"F and Xe at 400 eV": 41.4, "F_h_GW and Xe_sv_GW at 900 eV": 7.0}}, {"distance_Å": 1.1, "all_electrons_eV": 47.8, "VASP_eV": {"F and Xe at 400 eV": 68.27, "F_h_GW and Xe_sv_GW at 900 eV": 50.31}, "error_in_%": {"F and Xe at 400 eV": 42.8, "F_h_GW and Xe_sv_GW at 900 eV": 5.3}}, {"distance_Å": 1.2, "all_electrons_eV": 28.78, "VASP_eV": {"F and Xe at 400 eV": 41.07, "F_h_GW and Xe_sv_GW at 900 eV": 29.67}, "error_in_%": {"F and Xe at 400 eV": 42.7, "F_h_GW and Xe_sv_GW at 900 eV": 3.1}}, {"distance_Å": 1.3, "all_electrons_eV": 17.28, "VASP_eV": {"F and Xe at 400 eV": 24.6, "F_h_GW and Xe_sv_GW at 900 eV": 17.57}, "error_in_%": {"F and Xe at 400 eV": 42.4, "F_h_GW and Xe_sv_GW at 900 eV": 1.7}}, {"distance_Å": 1.4, "all_electrons_eV": 10.28, "VASP_eV": {"F and Xe at 400 eV": 14.68, "F_h_GW and Xe_sv_GW at 900 eV": 10.37}, "error_in_%": {"F and Xe at 400 eV": 42.8, "F_h_GW and Xe_sv_GW at 900 eV": 0.9}}, {"distance_Å": 1.5, "all_electrons_eV": 5.957, "VASP_eV": {"F and Xe at 400 eV": 8.626, "F_h_GW and Xe_sv_GW at 900 eV": 5.981}, "error_in_%": {"F and Xe at 400 eV": 44.8, "F_h_GW and Xe_sv_GW at 900 eV": 0.4}}, {"distance_Å": 1.6, "all_electrons_eV": 3.25, "VASP_eV": {"F and Xe at 400 eV": 4.876, "F_h_GW and Xe_sv_GW at 900 eV": 3.247}, "error_in_%": {"F and Xe at 400 eV": 50.0, "F_h_GW and Xe_sv_GW at 900 eV": -0.1}}, {"distance_Å": 1.8, "all_electrons_eV": 0.449, "VASP_eV": {"F and Xe at 400 eV": 1.052, "F_h_GW and Xe_sv_GW at 900 eV": 0.436}}, {"distance_Å": 2.0, "all_electrons_eV": -0.62, "VASP_eV": {"F and Xe at 400 eV": -0.397, "F_h_GW and Xe_sv_GW at 900 eV": -0.627}}]}, "run_times": ["a free atom's levels in PySCF, in r²SCAN and then Hartree–Fock, to choose its frozen core, 2 runs (1 atoms): 3 to 4 s each on 16 vCPUs (AMD EPYC).", "all-electron runs of a free atom in PySCF: a search of its configurations in r²SCAN, and then LDA, PBE0, ωB97M-V, Hartree–Fock, MP2 and CCSD(T), 2 runs (1 atoms): 6 to 53 s each on 16 vCPUs (AMD EPYC).", "all-electron runs of the pair at each distance in PySCF: a search of its configurations in r²SCAN, and then LDA, PBE0, ωB97M-V, Hartree–Fock, MP2 and CCSD(T) (2 atoms): 1,306 s on 32 vCPUs (AMD EPYC).", "a search of the pair's configurations, in all-electron Hartree–Fock in PySCF (2 atoms): 298 s on 16 vCPUs (AMD EPYC).", "all-electron r²SCAN single points without spin in PySCF, of the pair and its atoms (2 atoms): 58 s on 16 vCPUs (AMD EPYC)."]}